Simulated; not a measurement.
{"material": "amorphous Si₈₅Al₁₅ oxynitride with 52% N", "nominal_atomic_percent": {"Al": 5.93, "N": 31.43, "O": 29.01, "Si": 33.63}, "how_its_cells_were_made": "The learned potential PET-MAD-S 1.6 cooled 6 melts of about 101 atoms (starting temperature 3700 to 4400 K) at 82 to 97 K/ps, with its pressure corrected to DFT's, to 45% of their starting temperature, and then to 300 K in a few ps. VASP, in r²SCAN+rVV10 without spin, then relaxed each glass's atoms and volume at 0 K. Springs kept the hot anions from pairing. So fast a quench leaves more disorder than a real glass has, and the composition may really crystallise or unmix.", "cell": "Number 4 of 6. One cell's values scatter about the glass's.", "atoms_in_the_cell": {"Al": 6, "N": 32, "O": 29, "Si": 34}, "structure": {"method": "A learned potential's quench, last relaxed in r²SCAN+rVV10 by our DFT code.", "cubic_cell_side_angstrom": 10.611, "positions_angstrom": {"Al": [[1.22, 0.08, 6.31], [3.34, 5.62, 3.45], [7.46, 8.98, 5.88], [0.82, 2.32, 4.46], [9.35, 7.89, 3.39], [7.83, 0.19, 2.6]], "N": [[6.54, 1.16, 9.23], [4.76, 8.72, 1.31], [1.86, 5.46, 2.22], [5.99, 7.86, 5.5], [9.29, 1.5, 8.99], [6.71, 3.1, 4.48], [6.71, 5.64, 3.91], [8.87, 5.39, 10.31], [6.25, 5.64, 8.98], [8.3, 1.94, 6.32], [7.75, 7.93, 10.23], [0.13, 3.49, 0.72], [6.53, 5.6, 1.05], [9.63, 9.47, 9.83], [3.14, 7.33, 4.34], [7.68, 9.52, 7.64], [10.26, 3.65, 7.28], [1.58, 4.8, 6.33], [9.47, 7.22, 8.14], [3.05, 9.49, 9.56], [1.18, 0.89, 9.85], [0.55, 7.7, 3.16], [7.96, 0.24, 0.74], [4.16, 7.38, 9.45], [4.63, 4.44, 2.61], [8.6, 7.48, 5.25], [4.19, 4.85, 5.01], [1.78, 3.25, 8.87], [3.81, 4.75, 8.03], [8.74, 1.56, 3.48], [9.93, 3.71, 4.55], [3.86, 1.7, 9.19]], "O": [[2.28, 1.25, 4.94], [2.52, 0.29, 7.44], [10.57, 1.0, 5.34], [8.08, 2.81, 0.3], [5.15, 9.67, 8.08], [3.33, 2.83, 6.66], [4.87, 0.68, 0.79], [3.56, 7.99, 6.9], [0.78, 5.65, 8.93], [0.15, 7.01, 0.41], [8.31, 10.11, 4.85], [4.22, 9.78, 5.12], [0.62, 7.63, 5.89], [6.16, 10.48, 2.96], [8.4, 4.16, 2.33], [5.53, 3.1, 0.27], [3.44, 0.0, 2.82], [7.98, 3.7, 8.37], [1.58, 3.0, 3.15], [8.67, 6.68, 2.39], [2.47, 2.93, 0.8], [5.95, 3.42, 7.04], [6.0, 0.86, 6.49], [4.06, 5.15, 0.04], [1.71, 9.57, 4.85], [8.77, 9.18, 2.25], [0.06, 10.25, 7.55], [2.4, 7.86, 1.13], [7.32, 5.54, 6.51]], "Si": [[1.28, 2.55, 10.35], [1.18, 6.96, 1.71], [10.43, 4.65, 5.85], [8.95, 0.96, 5.08], [8.0, 1.39, 10.13], [8.56, 8.57, 8.76], [10.13, 6.38, 9.64], [6.63, 2.31, 6.04], [1.53, 3.85, 1.81], [3.95, 8.65, 8.33], [8.53, 9.27, 0.55], [1.53, 7.92, 4.53], [4.29, 8.16, 5.41], [10.41, 0.18, 9.04], [7.06, 6.57, 5.27], [5.16, 4.5, 1.02], [5.53, 4.34, 4.06], [3.38, 3.04, 8.28], [2.67, 0.42, 9.03], [4.87, 10.27, 2.03], [6.38, 0.05, 7.91], [5.2, 1.67, 10.21], [8.45, 3.19, 3.79], [9.01, 2.62, 7.73], [4.52, 5.76, 9.22], [1.0, 4.4, 7.95], [7.49, 5.66, 2.43], [3.03, 10.56, 4.36], [3.57, 8.35, 0.16], [6.82, 4.61, 7.75], [9.11, 3.96, 0.65], [3.29, 4.46, 6.33], [9.85, 6.89, 6.4], [7.31, 6.22, 10.27]]}}, "density": {"method": "The volume that VASP's r²SCAN+rVV10 gave after the learned potential's quench.", "known_error": "It was 4% from the measured density (root mean square) in 45 oxide glasses and dense films.", "g_per_cm3": 2.82}, "thermal_conductivity": {"method": "Calculated by the harmonic theory of Allen and Feldman, in r²SCAN+rVV10 without spin, by our plane-wave PAW DFT code. That relaxed the cell's atoms again at its volume, to 0.003 eV/Å, and found its force constants by perturbation theory, at 500 eV and Γ. They were interpolated to 4×4×4 wavevectors. The long-ranged forces of the Born charges are left out in this cell, where the filled and empty levels at that k-point, which may be a defect's, lie within 0.5 eV, and the levels there are smeared by 0.05 eV. A mode's diffusivity sums its couplings to the others by the heat flux, and we gave that sum's delta function a Gaussian's standard deviation of 1.6 meV, which is four spacings of the lower half of the modes. The modes have Bose–Einstein statistics, and the structure is frozen at every temperature. Anharmonicity, the long free paths of sound waves, any electrons' heat and a film's interfaces are left out.", "known_error": "It usually reads low, and it failed its check on films. For about 55 bulk oxide glasses at room temperature, it gave a median 0.8 of the measured value, and 0.65 to 1.1 for eight in ten. About a quarter of those were measured as diffusivities, which we multiplied by our own heat capacities. For 19 oxide and nitride films the median was 0.8 too, but that range was 0.5 to 1.6, and it predicted the changes between one laboratory's films no better than assuming none. In–Zn and In–Ga–Zn oxides read 0.45 to 0.75, and no oxide of Hf or Zr could be checked. Other temperatures are nearly unchecked, and the cold values can be much lower still, as Si₃N₄'s was at 100 K.", "at_300_k_w_per_m_k": 1.23, "along_x_y_and_z_at_300_k_w_per_m_k": [1.12, 1.22, 1.35], "by_temperature_w_per_m_k": {"100 K": 0.506, "150 K": 0.785, "200 K": 0.986, "250 K": 1.13, "300 K": 1.23, "400 K": 1.35, "500 K": 1.43, "600 K": 1.47}}, "run_times": ["r²SCAN+rVV10 relaxation, perturbation theory and Allen–Feldman sums in our DFT code (101 atoms): 435 s on 16 vCPUs (AMD EPYC)."]}